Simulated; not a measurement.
{"formula": "CaMnP2O7", "space_group": "P2_1/c", "property": "effective masses", "method": {"name": "r²SCAN+U without spin–orbit coupling or phonons, as the bare bands' conductivity masses, averaged over each edge's carriers at 300 K", "program": "The DFT code and BoltzTraP2 26.3.1"}, "notes": ["A carrier's mass is the harmonic mean over directions.", "The distance to the next band is the least at one k-point, among the states within 0.1 eV of the edge.", "The moments are held in their order, which a real crystal may have lost at 300 K. Another order, even of nearly the same energy, can halve or double a heavy mass.", "Values are capped at 50 mₑ. A heavier mass is only rough, and the interpolation's noise can make it far too light.", "These masses can depend strongly on the U, and with the same U two codes differed by a quarter in one of our tests. Real carriers in such a crystal may hop as small polarons, which are left out.", "Coordinates of k are in the reciprocal axes of the conventional cell.", "The remaining notes are on the crystal's structure and ground state.", "In our tests on oxides of divalent Mn or Ni, the gap in r²SCAN with a U was mostly too narrow, by up to 1.8 eV.", "r²SCAN+U can choose the wrong magnetic order, or give one to a crystal that really has none."], "caution": "Some of these results are doubtful; see the notes after them.", "structure": {"cell": {"a": 7.376, "b": 8.848, "c": 9.165, "beta": 116.4}, "sites": [["Ca", "4e", 0.2397, 0.0552, 0.3835], ["Mn", "4e", 0.2615, 0.0608, 0.8776], ["P", "4e", 0.0326, 0.7503, 0.9693], ["P", "4e", 0.4616, 0.7378, 0.2718], ["O", "4e", 0.0125, 0.1078, 0.6349], ["O", "4e", 0.0487, 0.6083, 0.3818], ["O", "4e", 0.11, 0.2328, 0.9531], ["O", "4e", 0.25, 0.7108, 0.1148], ["O", "4e", 0.3853, 0.2443, 0.2967], ["O", "4e", 0.4567, 0.6178, 0.8596], ["O", "4e", 0.4839, 0.5974, 0.3758]], "relaxed_in": "r²SCAN+U (U = 1.7 eV on Mn)", "starting_structure": "a calculated one from the Materials Project"}, "values": {"electron_mass_mₑ": 0.52, "electron_masses_by_direction_mₑ": {"at 12° from [101]": 0.48, "along b": 0.53, "along [10−1]": 0.56}, "electron_density_of_states_mass_mₑ": 0.51, "effective_density_of_conduction_states_at_300_K_per_cm3": 9.2e+18, "conduction_bottom_at": "Γ", "distance_to_the_next_conduction_band_of_its_spin_eV": 0.56, "hole_mass_mₑ": "over 50", "hole_masses_by_direction_mₑ": {"at 12° from [101]": 27, "along [10−1]": "over 50", "along b": "over 50"}, "hole_density_of_states_mass_mₑ": 14, "effective_density_of_valence_states_at_300_K_per_cm3": 1.4e+21, "valence_top_at": "zone-boundary point k = (0.5, 0.5, 0)", "distance_to_the_next_valence_band_of_its_spin_eV": 0.13}, "ground_state": {"method": "r²SCAN+U", "program": "dft", "energy_above_hull_meV_per_atom": 18, "magnetic_order": "antiferromagnetic"}, "notes_on_the_results": {"notes": ["Holes, whose edge lies at the zone-boundary point k = (0.5, 0.5, 0): 27.4 mₑ at 12° from [101], 70 along [10−1] and 120 along b, with a harmonic mean of 51. Their density-of-states mass, with all bands and valleys, is 14.4 mₑ. At the edge's own wavevector, the next band of its spin lies 0.17 eV lower. Among the states within 0.1 eV of the edge, that vertical distance falls to about 0.13 eV.", "The remaining notes are on the crystal's structure and ground state.", "The crystal lies 18 meV per atom above another structure of this formula, a measured one (COD 4030862) in space group P-1."], "on_the_method": {"known_error": "We have no test on magnets or on bands as narrow as its holes', whose masses depend strongly on the functional and the U, and whose real carriers often hop as small polarons."}}, "run_times": {"this_property": ["r²SCAN+U single point with band energies, 5 runs (44 atoms, 72 k-points, spin-polarised): from 44 s (bands at 50 k-points) to 5.0 min (bands at 320 k-points) on 16 vCPUs, summing to 14 min.", "BoltzTraP2, band interpolation and Boltzmann transport (44 atoms, 10 bands, 387 irreducible k-points): 4 s on 4 vCPUs (AMD EPYC).", "Together these used 3.8 vCPU-hours."]}}